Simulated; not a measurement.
{"series": "Ions by the loss of O from RuO3Fₙ, in the gas", "what_changes": "the number of F ligands, n", "about": "These values are gathered from the members' own records, and the series may have further members that aren't given here. A pair of members is compared in the methods that have both. The methods disagree on it if two put it in opposite orders, each by more than any stated margin, and it's otherwise too close to tell if one is within that margin. Signs are counted likewise. A percentage is null where the mean size is within the margin. Agreement between methods doesn't show that they're right.", "quantities": [{"quantity": "the threshold at 0 K of dissociative attachment, with the electron on what is lost, in eV", "methods_and_checks": ["A threshold is the least energy that an electron has to bring for the parts at rest, with no barrier or resonance calculated, and a negative one means that the step gives out energy. Single points in PySCF, in a triple-zeta basis with diffuse functions (quadruple zeta for CCSD(T)), on ωB97X-D3(BJ) structures, with a shared spin–orbit shift and, unless the value is vertical, zero-point energy. A member may never have been made. Each ion has the lowest form that any start reached. Other isomers weren't searched for, and may lie lower. Thresholds of attachment aren't checked against measurements."], "members": [{"member": "e⁻ + RuO3 → RuO2 + O⁻", "note": "ωB97M-V is 0.78 eV from CCSD(T) for this value, so the main value is unsure. CCSD(T) is unsure, since its triples move it by 0.61 eV for this value.", "ωB97M-V": 2.4, "PBE0-D3(BJ)": 2.8, "r²SCAN-D4": 3.54, "B2GP-PLYP-D3(BJ)": 3.42, "CCSD(T)": 3.19}, {"member": "e⁻ + RuO3F → RuO2F + O⁻", "note": "ωB97M-V is 0.43 eV from CCSD(T) for this value, so the main value is unsure.", "ωB97M-V": 1.39, "PBE0-D3(BJ)": 1.83, "r²SCAN-D4": 2.37, "B2GP-PLYP-D3(BJ)": 1.67, "CCSD(T)": 1.82}, {"member": "e⁻ + RuO3F2 → RuO2F2 + O⁻", "note": "ωB97M-V is 0.54 eV from CCSD(T) for this value, so the main value is unsure. In ωB97M-V, RuO3F2 is a mixture of spins (⟨S²⟩ is 0.54, against 0.00 for a pure singlet), and no energy is corrected for that.", "ωB97M-V": -0.03, "PBE0-D3(BJ)": 0.47, "r²SCAN-D4": 1.27, "B2GP-PLYP-D3(BJ)": -0.44, "CCSD(T)": 0.51}], "agreement": {"margin": 0.05, "all methods": {"on_each_member's_sign": {"agree": 2, "disagree": 1}, "on_each_pair's_order": {"agree": 3, "disagree": 0}}, "PBE0-D3(BJ) against ωB97M-V": {"on_each_member's_sign": {"agree": 2, "disagree": 0, "too_close_to_tell": 1}, "on_each_pair's_order": {"agree": 3, "disagree": 0}, "mean_difference": 0.447, "mean_absolute_difference_as_percent_of_the_mean_size": 35.1, "mean_absolute_difference_in_changes_between_members_as_percent_of_their_mean_size": 4.1}, "r²SCAN-D4 against ωB97M-V": {"on_each_member's_sign": {"agree": 2, "disagree": 0, "too_close_to_tell": 1}, "on_each_pair's_order": {"agree": 3, "disagree": 0}, "mean_difference": 1.14, "mean_absolute_difference_as_percent_of_the_mean_size": 89.5, "mean_absolute_difference_in_changes_between_members_as_percent_of_their_mean_size": 13.2}, "B2GP-PLYP-D3(BJ) against ωB97M-V": {"on_each_member's_sign": {"agree": 2, "disagree": 0, "too_close_to_tell": 1}, "on_each_pair's_order": {"agree": 3, "disagree": 0}, "mean_difference": 0.297, "mean_absolute_difference_as_percent_of_the_mean_size": 44.8, "mean_absolute_difference_in_changes_between_members_as_percent_of_their_mean_size": 58.8}, "CCSD(T) against ωB97M-V": {"on_each_member's_sign": {"agree": 2, "disagree": 0, "too_close_to_tell": 1}, "on_each_pair's_order": {"agree": 3, "disagree": 0}, "mean_difference": 0.587, "mean_absolute_difference_as_percent_of_the_mean_size": 46.1, "mean_absolute_difference_in_changes_between_members_as_percent_of_their_mean_size": 14.8}}}, {"quantity": "the threshold at 0 K of dissociative ionisation, in eV", "methods_and_checks": ["A threshold is the least energy that an electron has to bring for the parts at rest, with no barrier or resonance calculated, and a negative one means that the step gives out energy. Single points in PySCF, in a triple-zeta basis with diffuse functions (quadruple zeta for CCSD(T)), on ωB97X-D3(BJ) structures, with a shared spin–orbit shift and, unless the value is vertical, zero-point energy. A member may never have been made. Each ion has the lowest form that any start reached. Other isomers weren't searched for, and may lie lower. The check that follows covers only the members that are marked as within it. On 16 measured thresholds of dissociative ionisation (of halomethanes, three hydrides and three carbonyls), ωB97M-V is off by a mean of 0.25 eV (2.1%), which passes the limit of 3% that was set beforehand, as do its trends."], "members": [{"member": "e⁻ + RuO3 → RuO2⁺ + O + 2 e⁻", "note": "ωB97M-V is 0.47 eV from CCSD(T) for this value, so the main value is unsure. CCSD(T) is unsure, since its triples move it by 0.65 eV for this value.", "ωB97M-V": 13.95, "PBE0-D3(BJ)": 14.06, "r²SCAN-D4": 14.58, "B2GP-PLYP-D3(BJ)": 14.89, "CCSD(T)": 14.41}, {"member": "e⁻ + RuO3F → RuO2F⁺ + O + 2 e⁻", "note": "ωB97M-V is 0.41 eV from CCSD(T) for this value, so the main value is unsure. CCSD(T) is unsure, since its triples move it by 0.81 eV for this value. Its own record has more doubts.", "ωB97M-V": 13.84, "PBE0-D3(BJ)": 14.0, "r²SCAN-D4": 14.44, "B2GP-PLYP-D3(BJ)": 15.05, "CCSD(T)": 14.25}, {"member": "e⁻ + RuO3F2 → RuO2F2⁺ + O + 2 e⁻", "note": "In ωB97M-V, RuO3F2 is a mixture of spins (⟨S²⟩ is 0.54, against 0.00 for a pure singlet), and no energy is corrected for that. In the reference determinant of B2GP-PLYP-D3(BJ), RuO2F2⁺ is a mixture of spins (⟨S²⟩ is 1.02, against 0.75 for a pure doublet), which makes B2GP-PLYP-D3(BJ) less sure.", "ωB97M-V": 12.58, "PBE0-D3(BJ)": 12.7, "r²SCAN-D4": 13.24, "B2GP-PLYP-D3(BJ)": 12.08, "CCSD(T)": 12.79}], "agreement": {"margin": 0.05, "all methods": {"on_each_member's_sign": {"agree": 3, "disagree": 0}, "on_each_pair's_order": {"agree": 2, "disagree": 1}}, "PBE0-D3(BJ) against ωB97M-V": {"on_each_member's_sign": {"agree": 3, "disagree": 0}, "on_each_pair's_order": {"agree": 3, "disagree": 0}, "mean_difference": 0.13, "mean_absolute_difference_as_percent_of_the_mean_size": 1.0, "mean_absolute_difference_in_changes_between_members_as_percent_of_their_mean_size": 3.6}, "r²SCAN-D4 against ωB97M-V": {"on_each_member's_sign": {"agree": 3, "disagree": 0}, "on_each_pair's_order": {"agree": 3, "disagree": 0}, "mean_difference": 0.63, "mean_absolute_difference_as_percent_of_the_mean_size": 4.7, "mean_absolute_difference_in_changes_between_members_as_percent_of_their_mean_size": 4.4}, "B2GP-PLYP-D3(BJ) against ωB97M-V": {"on_each_member's_sign": {"agree": 3, "disagree": 0}, "on_each_pair's_order": {"agree": 2, "disagree": 1}, "mean_difference": 0.55, "mean_absolute_difference_as_percent_of_the_mean_size": 6.6, "mean_absolute_difference_in_changes_between_members_as_percent_of_their_mean_size": 124.8}, "CCSD(T) against ωB97M-V": {"on_each_member's_sign": {"agree": 3, "disagree": 0}, "on_each_pair's_order": {"agree": 3, "disagree": 0}, "mean_difference": 0.36, "mean_absolute_difference_as_percent_of_the_mean_size": 2.7, "mean_absolute_difference_in_changes_between_members_as_percent_of_their_mean_size": 18.2}}}, {"quantity": "the threshold at 0 K of dissociative attachment, with the electron on what remains, in eV", "methods_and_checks": ["A threshold is the least energy that an electron has to bring for the parts at rest, with no barrier or resonance calculated, and a negative one means that the step gives out energy. Single points in PySCF, in a triple-zeta basis with diffuse functions (quadruple zeta for CCSD(T)), on ωB97X-D3(BJ) structures, with a shared spin–orbit shift and, unless the value is vertical, zero-point energy. A member may never have been made. Each ion has the lowest form that any start reached. Other isomers weren't searched for, and may lie lower. Thresholds of attachment aren't checked against measurements."], "members": [{"member": "e⁻ + RuO3 → RuO2⁻ + O", "note": "ωB97M-V is 0.70 eV from CCSD(T) for this value, so the main value is unsure. CCSD(T) is unsure, since its triples move it by 0.89 eV for this value.", "ωB97M-V": 1.61, "PBE0-D3(BJ)": 1.89, "r²SCAN-D4": 2.66, "B2GP-PLYP-D3(BJ)": 2.68, "CCSD(T)": 2.31}, {"member": "e⁻ + RuO3F → RuO2F⁻ + O", "note": "ωB97M-V is 0.50 eV from CCSD(T) for this value, so the main value is unsure. CCSD(T) is unsure, since its triples move it by 0.84 eV for this value.", "ωB97M-V": -0.35, "PBE0-D3(BJ)": 0.2, "r²SCAN-D4": 1.1, "B2GP-PLYP-D3(BJ)": 0.14, "CCSD(T)": 0.15}, {"member": "e⁻ + RuO3F2 → RuO2F2⁻ + O", "note": "ωB97M-V is 0.74 eV from CCSD(T) for this value, so the main value is unsure. CCSD(T) is unsure, since its triples move it by 0.96 eV for this value. Its own record has more doubts.", "ωB97M-V": -2.12, "PBE0-D3(BJ)": -1.59, "r²SCAN-D4": -0.43, "B2GP-PLYP-D3(BJ)": -2.09, "CCSD(T)": -1.38}], "agreement": {"margin": 0.05, "all methods": {"on_each_member's_sign": {"agree": 2, "disagree": 1}, "on_each_pair's_order": {"agree": 3, "disagree": 0}}, "PBE0-D3(BJ) against ωB97M-V": {"on_each_member's_sign": {"agree": 2, "disagree": 1}, "on_each_pair's_order": {"agree": 3, "disagree": 0}, "mean_difference": 0.453, "mean_absolute_difference_as_percent_of_the_mean_size": 33.3, "mean_absolute_difference_in_changes_between_members_as_percent_of_their_mean_size": 7.2}, "r²SCAN-D4 against ωB97M-V": {"on_each_member's_sign": {"agree": 2, "disagree": 1}, "on_each_pair's_order": {"agree": 3, "disagree": 0}, "mean_difference": 1.4, "mean_absolute_difference_as_percent_of_the_mean_size": 102.7, "mean_absolute_difference_in_changes_between_members_as_percent_of_their_mean_size": 17.2}, "B2GP-PLYP-D3(BJ) against ωB97M-V": {"on_each_member's_sign": {"agree": 2, "disagree": 1}, "on_each_pair's_order": {"agree": 3, "disagree": 0}, "mean_difference": 0.53, "mean_absolute_difference_as_percent_of_the_mean_size": 39.0, "mean_absolute_difference_in_changes_between_members_as_percent_of_their_mean_size": 27.9}, "CCSD(T) against ωB97M-V": {"on_each_member's_sign": {"agree": 2, "disagree": 1}, "on_each_pair's_order": {"agree": 3, "disagree": 0}, "mean_difference": 0.647, "mean_absolute_difference_as_percent_of_the_mean_size": 47.5, "mean_absolute_difference_in_changes_between_members_as_percent_of_their_mean_size": 6.4}}}]}